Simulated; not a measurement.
{"film": "amorphous In–W oxide (In:W = 14:1)", "defect": "one added H", "series": "Added H atoms in amorphous In–W oxide (In:W = 14:1), from site to site", "method": "Plane-wave PAW DFT in our DFT code, at the one k-point (¼, ¼, ¼) and at the film's own fixed lattice. r²SCAN found the structures, with the middle of a smooth cutoff at 330 eV in the searches and then at 540 eV. HSE06, DD-PBE0 and HISS are single points at those structures, at 510 eV. DD-PBE0 has 1/ε∞ = 0.24 of exact exchange, by the film's calculated ε∞, and HISS is a double range-separated hybrid. An even number of electrons was relaxed without spin, and then tested for a lower magnetic state in r²SCAN, but in the hybrids' single points only at saddles with a narrow gap, and where W has about a fifth or more of r²SCAN's highest filled level. \"HSE06, relaxed\" is no single point, but has each structure converged again in HSE06. At each charge DFT relaxed starting structures about the site, and for a full shell that stayed there a learned potential proposed more. The lowest form at the site was taken, which needn't be the lowest in the cell. Where hops were searched, it then settled, step by step, into any lower minimum that it reaches with its electrons kept, either over less than 0.2 eV or, if that minimum is no hop away, by a way no higher than its lowest hop. Values are for the settled form unless they say otherwise. No search was made for single electrons on one or two W ions, which r²SCAN may not hold. H was searched throughout one sphere, of radius 3.5 Å about an O, so its forms lie at different places. At +1 it's a hydroxyl. At −1 it was searched as H⁻ on metal, and separately as a hydroxyl beside two electrons that metals trap within 4.2 Å of the H, and a level takes the lower of those in each method unless it says otherwise. That second search mostly began by drawing two metals together as the O between them made way, or by making room for a lone pair on any Sn, Sb or Ge. It had no learned potential, hops or settling, so how fast its form arises is unknown, and charge 0 wasn't started from it. A hop moves an O or H by over 1.5 Å to another site, or changes what an H is bonded to. It keeps any trapped electrons at every minimum and saddle on its way, and in r²SCAN has a barrier back of at least 0.15 eV. Its barrier is r²SCAN's highest saddle over the start, with no zero-point energy or correction for images. Where it has several, those within 0.1 eV of that one were tested too, and some lower ones, as where its prefactor is large. Its rate adds the waiting time over any of them that lengthens the wait by a quarter or more in some method. An untested one may still be the slowest. A rate is along that one way, and counts no time in any minimum but the start. A hop's end may fall further. A single hop may be undone, so these aren't the activation energies of diffusion. Climbing-image nudged elastic bands (NEBs) ran towards the likeliest neighbouring minima. A saddle was sought at each hump, and any that converged was relaxed down both sides, until saddles, or NEBs with no hump, joined the two ends, or a few rounds had run. The lowest hops found are given, with each sort of end in turn. Rates are from harmonic transition-state theory with quantum modes and no thermal expansion, times Skodje and Truhlar's tunnelling factor for a parabolic barrier. A prefactor is one saddle's rate divided by exp(−barrier/kT), so it includes the zero-point energy, which the barrier leaves out. Every method's rate has r²SCAN's prefactor, in which any other mode within 15 cm⁻¹ of zero counts as 15. The modes are the whole cell's, at the lower cutoff. Structures and charges are r²SCAN's. A metal counts as bonded to O and to H within 2.65 and 2.45 Å for In and 2.55 and 2.25 Å for W. A bond to O is broken or made if it passes that by 0.15 Å on both sides. Coordinates are in Å from the O, the vacant site, the H or the middle of two H.", "film's_making": "The film is modelled by 6 cubic and periodic cells of 156 atoms, with no surface and no hydrogen of their own. They're fully oxidised (In at +3, W at +6), so no cation dopes them, and they have no carriers. A learned potential cooled each from a melt, at 30 K/ps from 1,900 to 700 K, at no pressure. Its cations began mixed at random, and cells so small can't show whether they would separate. 1 more of this film's cells was dropped for beginning to crystallise. r²SCAN relaxed the cells to zero pressure, though a cube keeps a shear stress, mostly of 1 to 2 GPa, and aged them: it put a vacancy (neutral, and +2) or a proton at each O, or a hydride beside each metal atom, relaxed, undid that and relaxed again, and kept forms that were over 0.04 eV lower with no O–O or metal–metal bond. A wider search can still find lower ones. A sputtered or ALD film isn't made so, and its structure may differ.", "known_errors": "A random sample of defects was repeated, across some tens of amorphous oxides of In or Sn with various other cations. At the same structures, 55 r²SCAN barriers differed in VASP by 0.04 eV (root mean square; 5% of their mean). Against the RPA at the same structures, 227 barriers differed by 14% of their mean in r²SCAN, 8% in HSE06, 7% in DD-PBE0 and 18% in HISS (root mean squares). On average r²SCAN's were 7% lower, and HISS's 7% higher. The following tests are of the same methods in amorphous In–Ga–Zn oxides, and not in this film. At 34 sites r²SCAN's search was repeated with twice the effort and another seed. Of their 50 lowest barriers, 37 stayed within 0.05 eV. The rest moved by a median of 24%, and three several-fold, mostly as the defect began in another form. At the full cutoff and with opposite finite differences, 12 hops' r²SCAN prefactors moved by 0.08 of a decade (root mean square; 20%), but the harmonic approximation itself wasn't tested. Converged again in cells eight times as large, in r²SCAN at the lower cutoff, 61 barriers moved by 0.10 eV (root mean square; 12% of their mean), and most where the defect rearranges the film widely. Nine more had saddles whose filled level lay over r²SCAN's conduction edge or within 0.3 eV of it, and at least four of those ionised. Even with their electrons kept at the defect, the nine fell by 25% on average (17% in HSE06 at those structures), and two by over 75%. ", "lab_check": "Nothing that this method gives for defects in this film has been checked against measurements. Against six measured amorphous oxides with Sn or Mg, HSE06's gaps were on average 31% too narrow, and HISS's and DD-PBE0's 12 and 15% off (root mean squares). What follows is of the same method in oxides of In, Ga and Zn alone. We found no measurement of single hops in a film, or of H⁻'s, so only H⁺'s long-range diffusion was tested. For H⁺ in crystalline In₂O₃, HSE06's diffusivity at 450 °C was 6 times the measured one, within our bar of 30 times, but its activation energy was 44% (0.21 eV) too high, which misses our bar of 25%. In amorphous InGaZnO₄, HSE06's diffusivity (a geometric mean of eight cells) was off from four measured ones by a factor of 12 (from the logarithms' root mean square), within the bar of 30, being about 12 times too low at 100 °C and 19 times too high at 400. Its activation energy was 54% (0.44 eV) over the slope through those four, which misses the bar of 25%, and the other methods' were 46 to 68% over. The search was widened after the first comparison, in which HSE06 had a factor of 14 and 61%. The four are from one study, by way of a later paper's figure, of films rich in H whose ratio we took to be 1:1:1, and don't lie on one line: deuterium's slope up to 200 °C is 0.89 eV, and H's from 300 °C is 1.29. In crystalline ZnO, where we set no bar as measured slopes disagree, HSE06's diffusivity at 300 °C was about 85 times two measured ones, which traps may lower. Models of films' anneals and transistors' drift that were built on like calculations have missed their tests against measurements.", "cell": {"atoms": "In56 W4 O96", "side_Å": 12.72, "film's_density_g/cm³": 7.04}, "site": "cell 2, site 102, an O that was chosen at random, apart from its cell's others", "charges": [{"charge": "+1", "start": {"hydrogen_is": "a hydroxyl", "hydrogen": [{"nearest_O_Å": 0.973, "next_O_Å": 1.97, "between_those_O_Å": 2.92, "nearest_O's_metals": "In at 2.18 Å (6 O), In at 2.38 Å (7 O), In at 2.40 Å (6 O), In at 2.63 Å (6 O)", "Bader_charge_e": 0.59}]}, "search": "17 relaxations at neighbouring places, 40 NEBs and 50 saddles", "hops": [{"hop": "the proton moves to another O", "saddles_on_the_way": 2, "at_the_highest": "H turns on its O", "H_moves_Å": [2.95], "film's_change": {"furthest_move": "In by 0.55 Å", "move_over_0.5_Å": "1 In", "bonds_broken": "1 In–O", "bonds_made": "1 In–O"}, "saddle": {"its_unstable_mode_moves_most": "H", "hydrogen": [{"nearest_O_Å": 0.965, "next_O_Å": 1.99, "between_those_O_Å": 2.68, "nearest_O's_metals": "In at 2.15 Å (7 O), In at 2.17 Å (7 O), In at 2.24 Å (6 O)", "Bader_charge_e": 0.57}], "atoms_within_3.5_Å_of_the_moving_H_xyz": "H 0.00 0.00 0.00; O -0.36 0.27 -0.85; O -0.69 -1.45 1.18; O -0.06 1.09 2.03; In -2.28 -0.55 -0.02; O 2.43 -0.34 -0.36; In 1.94 1.31 0.95; In 1.25 -0.23 -2.19; W -0.10 -0.57 2.78; O -2.40 1.47 0.35; O 0.02 -2.16 -1.85; In -1.14 2.22 -1.39; O 1.04 2.73 -0.30; O 1.99 -0.34 2.37; In 2.42 -1.93 1.09; O 0.52 1.92 -2.83", "imaginary_wavenumber_cm⁻¹": 128}, "end": {"hydrogen_is": "a hydroxyl", "hydrogen": [{"nearest_O_Å": 0.983, "next_O_Å": 1.73, "between_those_O_Å": 2.69, "nearest_O's_metals": "In at 2.12 Å (5 O), In at 2.19 Å (5 O), In at 2.28 Å (7 O)", "Bader_charge_e": 0.61}]}, "end_over_the_start_eV": {"r²SCAN": 0.5, "HSE06": 0.4, "DD-PBE0": 0.41, "HISS": 0.3, "HSE06, relaxed": 0.43}, "barrier_eV": {"r²SCAN": 0.71, "HSE06": 0.64, "DD-PBE0": 0.65, "HISS": 0.58, "HSE06, relaxed": 0.67}, "barrier's_range_across_methods": {"eV": 0.13, "percent_of_their_mean": 19}, "zero-point_change_eV": 0.01, "other_saddles_that_slow_it": [{"over_r²SCAN's_highest_eV": {"r²SCAN": -0.12, "HSE06": -0.08, "DD-PBE0": -0.08, "HISS": 0.02}, "imaginary_wavenumber_cm⁻¹": 723, "zero-point_change_eV": -0.11, "prefactor_THz": {"100 °C": 43.0, "250 °C": 17.0, "400 °C": 10.0}}], "rates": {"100 °C": {"prefactor_THz": 2.2, "log10_of_the_rate_per_second": {"r²SCAN": 2.8, "HSE06": 3.7, "DD-PBE0": 3.6, "HISS": 4.5, "HSE06, relaxed": 3.3}, "range_in_decades": 1.7, "H's_rate_over_D's": 1.2}, "250 °C": {"prefactor_THz": 2.4, "log10_of_the_rate_per_second": {"r²SCAN": 5.6, "HSE06": 6.2, "DD-PBE0": 6.1, "HISS": 6.7, "HSE06, relaxed": 5.9}, "range_in_decades": 1.1, "H's_rate_over_D's": 1.1}, "400 °C": {"prefactor_THz": 2.6, "log10_of_the_rate_per_second": {"r²SCAN": 7.1, "HSE06": 7.6, "DD-PBE0": 7.5, "HISS": 7.9, "HSE06, relaxed": 7.4}, "range_in_decades": 0.8, "H's_rate_over_D's": 1.2}}, "notes": ["Its rates, and H's over D's (in r²SCAN), count the other saddle given too, while the barrier and the prefactor beside them are those of r²SCAN's highest alone. A height over it is from single points at both saddles, as the search left them, with spin tested only at a narrow gap. Relaxed HSE06 takes HSE06's."]}, {"hop": "the proton moves to another O", "saddles_on_the_way": 2, "H_moves_Å": [2.42], "film's_change": {"furthest_move": "In by 0.41 Å", "bonds_broken": "1 In–O"}, "saddle": {"its_unstable_mode_moves_most": "H", "hydrogen": [{"nearest_O_Å": 1.143, "next_O_Å": 1.35, "between_those_O_Å": 2.48, "nearest_O's_metals": "In at 2.09 Å (4 O), In at 2.33 Å (6 O), In at 2.47 Å (5 O)", "Bader_charge_e": 0.6}], "atoms_within_3.5_Å_of_the_moving_H_xyz": "H 0.00 0.00 0.00; O 0.59 -0.59 0.79; O -0.51 0.60 -1.09; In 0.95 -0.67 -1.97; In 1.76 0.98 1.51; O -1.41 1.31 1.72; O -0.55 -2.03 -1.52; In -1.26 -0.89 2.17; In -2.33 -1.01 -1.14; O 1.88 2.49 0.02; In 0.53 2.62 -1.71; O -2.53 -1.85 0.79; O 1.98 1.17 -2.53; O -0.87 3.35 -0.27; O -0.04 0.41 3.45", "imaginary_wavenumber_cm⁻¹": 632}, "end": {"hydrogen_is": "a hydroxyl", "hydrogen": [{"nearest_O_Å": 1.018, "next_O_Å": 1.58, "between_those_O_Å": 2.6, "nearest_O's_metals": "In at 2.13 Å (4 O), In at 2.26 Å (5 O), In at 2.37 Å (6 O)", "Bader_charge_e": 0.63}]}, "end_over_the_start_eV": {"r²SCAN": 0.48, "HSE06": 0.45, "DD-PBE0": 0.45, "HISS": 0.47, "HSE06, relaxed": 0.45}, "barrier_eV": {"r²SCAN": 0.77, "HSE06": 0.72, "DD-PBE0": 0.73, "HISS": 0.71, "HSE06, relaxed": 0.71}, "barrier's_range_across_methods": {"eV": 0.06, "percent_of_their_mean": 8}, "zero-point_change_eV": -0.1, "other_saddles_that_slow_it": [{"over_r²SCAN's_highest_eV": {"r²SCAN": -0.08, "HSE06": -0.09, "DD-PBE0": -0.09, "HISS": -0.12}, "imaginary_wavenumber_cm⁻¹": 136, "zero-point_change_eV": -0.01, "prefactor_THz": {"100 °C": 11.0, "250 °C": 11.0, "400 °C": 11.0}}], "rates": {"100 °C": {"prefactor_THz": 150.0, "log10_of_the_rate_per_second": {"r²SCAN": 3.4, "HSE06": 4.2, "DD-PBE0": 4.1, "HISS": 4.4, "HSE06, relaxed": 4.3}, "range_in_decades": 1.0, "H's_rate_over_D's": 2.0}, "250 °C": {"prefactor_THz": 64.0, "log10_of_the_rate_per_second": {"r²SCAN": 6.0, "HSE06": 6.6, "DD-PBE0": 6.5, "HISS": 6.8, "HSE06, relaxed": 6.7}, "range_in_decades": 0.7, "H's_rate_over_D's": 1.8}, "400 °C": {"prefactor_THz": 39.0, "log10_of_the_rate_per_second": {"r²SCAN": 7.5, "HSE06": 8.0, "DD-PBE0": 7.9, "HISS": 8.1, "HSE06, relaxed": 8.0}, "range_in_decades": 0.6, "H's_rate_over_D's": 1.6}}, "notes": ["Its rates, and H's over D's (in r²SCAN), count the other saddle given too, while the barrier and the prefactor beside them are those of r²SCAN's highest alone. A height over it is from single points at both saddles, as the search left them, with spin tested only at a narrow gap. Relaxed HSE06 takes HSE06's."]}, {"hop": "the proton moves to another O", "saddles_on_the_way": 2, "at_the_highest": "H turns on its O", "H_moves_Å": [4.19], "film's_change": {"furthest_move": "O by 0.56 Å", "move_over_0.5_Å": "2 O", "bonds_broken": "2 In–O", "bonds_made": "1 In–O"}, "saddle": {"its_unstable_mode_moves_most": "H", "hydrogen": [{"nearest_O_Å": 0.968, "next_O_Å": 1.86, "between_those_O_Å": 2.69, "nearest_O's_metals": "In at 2.27 Å (6 O), In at 2.28 Å (6 O), In at 2.35 Å (7 O)", "Bader_charge_e": 0.55}], "atoms_within_3.5_Å_of_the_moving_H_xyz": "H 0.00 0.00 0.00; O 0.33 0.87 0.27; O 0.36 -1.82 0.10; In 2.07 -0.58 0.02; O -1.37 -0.59 -1.62; In -1.70 -1.38 0.43; In -1.25 1.60 -1.19; O -2.35 0.88 0.60; O 1.84 -0.74 2.33; O 2.02 -0.96 -2.21; O 0.64 2.40 -2.04; In 1.56 2.82 -0.16; O 2.97 1.25 -0.79; In -1.60 2.28 1.94; In 0.11 -1.52 -3.04; O -1.49 -1.95 2.42", "imaginary_wavenumber_cm⁻¹": 256}, "end": {"hydrogen_is": "a hydroxyl", "hydrogen": [{"nearest_O_Å": 1.046, "next_O_Å": 1.43, "between_those_O_Å": 2.47, "nearest_O's_metals": "In at 2.13 Å (6 O), In at 2.17 Å (6 O), In at 2.27 Å (6 O)", "Bader_charge_e": 0.62}]}, "end_over_the_start_eV": {"r²SCAN": 0.13, "HSE06": 0.01, "DD-PBE0": 0.03, "HISS": -0.06, "HSE06, relaxed": 0.04}, "barrier_eV": {"r²SCAN": 0.99, "HSE06": 1.06, "DD-PBE0": 1.05, "HISS": 1.17, "HSE06, relaxed": 1.07}, "barrier's_range_across_methods": {"eV": 0.19, "percent_of_their_mean": 18}, "zero-point_change_eV": -0.06, "other_saddles_that_slow_it": [{"over_r²SCAN's_highest_eV": {"r²SCAN": -0.07, "HSE06": -0.27, "DD-PBE0": -0.25, "HISS": -0.45}, "imaginary_wavenumber_cm⁻¹": 653, "zero-point_change_eV": -0.07, "prefactor_THz": {"100 °C": 19.0, "250 °C": 7.8, "400 °C": 4.8}}], "rates": {"100 °C": {"prefactor_THz": 210.0, "log10_of_the_rate_per_second": {"r²SCAN": 0.7, "HSE06": 0.0, "DD-PBE0": 0.1, "HISS": -1.5, "HSE06, relaxed": -0.1}, "range_in_decades": 2.2, "H's_rate_over_D's": 2.6}, "250 °C": {"prefactor_THz": 170.0, "log10_of_the_rate_per_second": {"r²SCAN": 4.0, "HSE06": 4.0, "DD-PBE0": 4.0, "HISS": 2.9, "HSE06, relaxed": 3.9}, "range_in_decades": 1.1, "H's_rate_over_D's": 2.4}, "400 °C": {"prefactor_THz": 160.0, "log10_of_the_rate_per_second": {"r²SCAN": 5.8, "HSE06": 6.1, "DD-PBE0": 6.1, "HISS": 5.4, "HSE06, relaxed": 6.1}, "range_in_decades": 0.7, "H's_rate_over_D's": 2.1}}, "notes": ["Its rates, and H's over D's (in r²SCAN), count the other saddle given too, while the barrier and the prefactor beside them are those of r²SCAN's highest alone. A height over it is from single points at both saddles, as the search left them, with spin tested only at a narrow gap. Relaxed HSE06 takes HSE06's."]}]}, {"charge": "−1", "start": {"hydrogen_is": "H on metal", "hydrogen": [{"nearest_O_Å": 2.537, "its_metals": "In at 1.77 Å (5 O), In at 1.99 Å (4 O)", "Bader_charge_e": -0.43}]}, "search": "22 relaxations at neighbouring places, 12 NEBs and 18 saddles", "ionising": "It can give electrons to the conduction band, as it becomes a hydroxyl. In r²SCAN the lowest such way found has its top 1.02 eV over the start. That is only an upper bound, and has no rate, since the band lies well over its true edge at this k-point.", "hops": [{"hop": "H moves among the metals", "saddles_on_the_way": 1, "H_moves_Å": [1.76], "film's_change": {"furthest_move": "O by 1.48 Å", "move_over_0.5_Å": "7 O, 1 In and 1 W", "bonds_broken": "6 In–O and 1 W–O", "bonds_made": "10 In–O"}, "saddle": {"its_unstable_mode_moves_most": "O", "hydrogen": [{"nearest_O_Å": 2.51, "its_metals": "In at 1.69 Å (4 O), In at 2.27 Å (6 O)", "Bader_charge_e": -0.32}], "moving_O's_metals": "In at 2.01 Å (6 O), In at 2.01 Å (4 O)", "atoms_within_3.5_Å_of_the_moving_O_xyz": "O 0.00 0.00 0.00; In -1.14 1.35 0.96; In 1.92 -0.42 0.42; H -0.27 -2.60 0.04; O -2.24 0.91 -1.14; O 0.23 -0.66 -2.74; O -2.12 -0.49 1.90; In -0.94 -2.26 1.56; W -1.72 -0.09 -2.50; O 2.87 0.98 -0.78; O 1.81 -0.68 2.47; O 2.36 -1.99 -0.90; In 1.52 0.96 -2.72; O -1.74 -1.91 -2.04; O -0.69 3.31 -0.16; O 1.75 2.31 1.82; In 0.35 -2.69 -2.14; O -0.67 1.58 3.03", "imaginary_wavenumber_cm⁻¹": 128}, "end": {"hydrogen_is": "H on metal", "hydrogen": [{"nearest_O_Å": 2.524, "its_metals": "In at 1.76 Å (4 O)", "Bader_charge_e": -0.41}]}, "end_over_the_start_eV": {"r²SCAN": 0.52, "HSE06": 0.32, "DD-PBE0": 0.34, "HISS": 0.13, "HSE06, relaxed": 0.3}, "barrier_eV": {"r²SCAN": 0.88, "HSE06": 0.79, "DD-PBE0": 0.79, "HISS": 0.73, "HSE06, relaxed": 0.77}, "barrier's_range_across_methods": {"eV": 0.15, "percent_of_their_mean": 19}, "zero-point_change_eV": 0.02, "rates": {"100 °C": {"prefactor_THz": 3.6, "log10_of_the_rate_per_second": {"r²SCAN": 0.7, "HSE06": 1.9, "DD-PBE0": 1.9, "HISS": 2.7, "HSE06, relaxed": 2.2}, "range_in_decades": 2.0, "H's_rate_over_D's": 1.1}, "250 °C": {"prefactor_THz": 4.4, "log10_of_the_rate_per_second": {"r²SCAN": 4.2, "HSE06": 5.0, "DD-PBE0": 5.0, "HISS": 5.6, "HSE06, relaxed": 5.2}, "range_in_decades": 1.4, "H's_rate_over_D's": 1.0}, "400 °C": {"prefactor_THz": 4.8, "log10_of_the_rate_per_second": {"r²SCAN": 6.1, "HSE06": 6.8, "DD-PBE0": 6.7, "HISS": 7.2, "HSE06, relaxed": 6.9}, "range_in_decades": 1.1, "H's_rate_over_D's": 1.0}}}, {"hop": "from H on metal to a hydroxyl", "saddles_on_the_way": 1, "H_moves_Å": [2.29], "film's_change": {"furthest_move": "In by 0.51 Å", "move_over_0.5_Å": "1 In", "bonds_broken": "1 In–O"}, "saddle": {"its_unstable_mode_moves_most": "H", "hydrogen": [{"nearest_O_Å": 1.55, "its_metals": "In at 1.75 Å (4 O)", "Bader_charge_e": -0.03}], "atoms_within_3.5_Å_of_the_moving_H_xyz": "H 0.00 0.00 0.00; O -0.87 -1.14 -0.59; In -0.02 0.67 1.62; O -0.69 1.24 -1.80; In 1.27 0.43 -2.14; O 2.09 -1.26 -1.10; O 1.97 -0.86 1.74; In 0.53 -2.64 -0.82; O -2.04 -0.12 1.98; In -2.01 -0.40 -2.31; In -2.71 -1.51 0.50; O -3.24 0.57 -0.44; O -1.17 2.54 1.84; O 0.76 3.34 -0.46; O 3.15 1.10 -0.92; O 0.07 -1.05 -3.32", "imaginary_wavenumber_cm⁻¹": 999}, "end": {"hydrogen_is": "a hydroxyl", "hydrogen": [{"nearest_O_Å": 0.972, "next_O_Å": 2.09, "between_those_O_Å": 2.63, "nearest_O's_metals": "In at 2.12 Å (5 O), In at 2.23 Å (6 O), In at 2.36 Å (6 O)", "Bader_charge_e": 0.53}], "trapped_electrons": {"of_the_highest_filled_level": "In with 4 O has 25% (and gains 0.79 e), In with 4 O has 7% (and gains 0.18 e)", "closest_of_those_metals": "In–In at 3.09 Å, against 3.58 in the perfect film"}}, "end_over_the_start_eV": {"r²SCAN": 0.23, "HSE06": 0.17, "DD-PBE0": 0.18, "HISS": 0.36, "HSE06, relaxed": 0.16}, "barrier_eV": {"r²SCAN": 1.26, "HSE06": 1.32, "DD-PBE0": 1.32, "HISS": 1.52, "HSE06, relaxed": 1.32}, "barrier's_range_across_methods": {"eV": 0.27, "percent_of_their_mean": 20}, "zero-point_change_eV": -0.06, "rates": {"100 °C": {"prefactor_THz": 160.0, "log10_of_the_rate_per_second": {"HSE06": -3.6, "DD-PBE0": -3.6, "HISS": -6.4, "HSE06, relaxed": -3.6}, "range_in_decades": 2.8, "H's_rate_over_D's": 2.5}, "250 °C": {"prefactor_THz": 83.0, "log10_of_the_rate_per_second": {"HSE06": 1.2, "DD-PBE0": 1.2, "HISS": -0.8, "HSE06, relaxed": 1.2}, "range_in_decades": 2.0, "H's_rate_over_D's": 1.8}, "400 °C": {"prefactor_THz": 64.0, "log10_of_the_rate_per_second": {"HSE06": 3.9, "DD-PBE0": 3.9, "HISS": 2.4, "HSE06, relaxed": 4.0}, "range_in_decades": 1.6, "H's_rate_over_D's": 1.6}}, "notes": ["At the saddle, in r²SCAN, the highest filled level lies over the conduction edge or within 0.3 eV of it, so in a larger cell the band may take its electrons.", "At the end, in r²SCAN and HSE06, the highest filled level lies over the conduction edge or within 0.3 eV of it, so in a larger cell the band may take its electrons."]}]}], "note_on_the_runs": "A run of rough relaxations has up to four, with the time of all and the steps of the longest.", "run_times": ["rough r²SCAN relaxations of a search, in our DFT code, 11 runs (157 atoms): 95 to 1,436 s each on 4 vCPUs (AMD EPYC, Intel Xeon).", "rough r²SCAN bands, with their saddles and descents, in our DFT code, 52 runs (157 atoms): 264 to 9,298 s each on 4 vCPUs (AMD EPYC, Intel Xeon).", "r²SCAN saddle search and single point, in our DFT code, 6 runs (157 atoms): 312 to 963 s each on 8 vCPUs (AMD EPYC, Intel Xeon).", "single points in HSE06, DD-PBE0, HISS, with the search for lower states, in our DFT code, 10 runs (157 atoms): 41 to 118 s each on one H100.", "HSE06 saddle search and single point, in our DFT code, 5 runs (157 atoms): 31 to 49 s each on one H100.", "r²SCAN relaxation and single point, in our DFT code, 5 runs (157 atoms): 250 to 946 s each on 8 vCPUs (AMD EPYC, Intel Xeon).", "HSE06 relaxation and single point, in our DFT code, 5 runs (157 atoms): 23 to 32 s each on one H100.", "the whole cell's rough r²SCAN force constants, by finite differences, in our DFT code, 10 runs (157 atoms): 159 to 199 s each on one H100.", "single points in r²SCAN, HSE06, DD-PBE0, HISS, with the search for lower states, in our DFT code, 6 runs (157 atoms): 49 to 63 s each on one H100."]}